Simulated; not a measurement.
{"formula": "PbCO3", "space_group": "Pnma", "property": "relaxed structure and ground state", "method": {"name": "r²SCAN", "program": "ABINIT 10.8.3", "in_general": "The crystal is relaxed with density functional theory in ABINIT, a plane-wave PAW code, using r²SCAN, a meta-GGA functional, with spin. DFT starts from a learned potential's guess (PET-MAD or PET-OMat) where that lies near the starting structure, and from the starting structure too where the guess goes far. A few collinear magnetic orders are tried wherever a moment survives, and the relaxation keeps the starting symmetry unless such an order lowers it. All this is at 0 K, for perfectly ordered crystals, without zero-point energy, spin–orbit coupling, a Hubbard U or long-range dispersion forces. ABINIT's PAW files are the JTH set, which was made with PBE.", "caveats": ["Spin–orbit coupling, which is left out, may narrow this gap. In our tests on 186 insulators with lead, pooled over methods from PBE and r²SCAN to hybrids and G₀W₀, it took 0.3 eV off the gap in the median, and up to 1.4.", "With this program's PAW files, the formation energies of some oxides, nitrides and fluorides lay 0.04 to 0.07 eV per atom from another program's in tests."]}, "values": {"volume_Å3_per_atom": 13.52, "density_g_per_cm3": 6.56, "formation_energy_eV_per_atom": -1.491, "band_gap_eV": 3.83, "least_direct_gap_eV": 3.91, "magnetic_order": "none"}, "structure": {"cell": {"a": 6.099, "b": 5.188, "c": 8.548}, "sites": [["Pb", "4c", 0.2459, 0.25, 0.0832], ["C", "4c", 0.0877, 0.25, 0.7417], ["O", "4c", 0.0952, 0.25, 0.5911], ["O", "8d", 0.0902, 0.035, 0.8174]], "relaxed_in": "r²SCAN", "starting_structure": "a measured one from the Crystallography Open Database", "before_relaxation": {"space_group": "Pnma", "cell": {"a": 6.141, "b": 5.179, "c": 8.492}, "sites": [["Pb", "4c", 0.2456, 0.25, 0.083], ["C", "4c", 0.0872, 0.25, 0.7378], ["O", "4c", 0.0965, 0.25, 0.587], ["O", "8d", 0.0889, 0.0356, 0.814]]}}, "measured": ["Measured at an unlisted temperature: a = 6.141 Å, b = 5.179 Å and c = 8.492 Å (Chevrier et al., Zeitschrift für Kristallographie, 1992; COD 9008411). The relaxed volume is 0.1% larger. In the measured cell, the relaxed fractional coordinates put every atom within 0.04 Å of its measured place."], "notes_on_the_results": {"notes": ["Relaxed PbCO₃: space group Pnma, 20 atoms in the primitive cell, 13.52 Å³ per atom, 6.56 g/cm³", "Neighbours: Pb has 9 O at 2.60 to 2.77 Å. C has 3 O at 1.29 Å. O1 has 1 C at 1.29 Å and 3 Pb (1 at 2.60 and 2 at 2.77 Å). O2 has 1 C at 1.29 Å and 3 Pb (1 at 2.67, 1 at 2.68 and 1 at 2.70 Å). The shortest Pb–C distance is 3.07 Å.", "Formation energy: −1.491 eV per atom, from fcc Pb (space group Fm-3m), graphite (space group P6_3/mmc) and O₂ molecules.", "Magnetism: no moments survive from a start with parallel spins.", "Band gap (r²SCAN): 3.83 eV, indirect, from a point near k = (0, 0.26, 0) to Γ. The least direct gap is 3.91 eV, at Γ. Spin–orbit coupling, which is left out, may narrow this gap. In our tests on 186 insulators with lead, pooled over methods from PBE and r²SCAN to hybrids and G₀W₀, it took 0.3 eV off the gap in the median, and up to 1.4. Here k is in the reciprocal axes of the conventional cell."]}, "run_times": {"this_calculation": ["ABINIT, r²SCAN single point (20 atoms, 24 k-points, spin-polarised, light settings): 4.1 min on 16 vCPUs (AMD EPYC).", "The learned potential PET-OMat, finite-difference Hessian to precondition DFT's relaxation, 2 runs (20 atoms): 8 to 10 s each on 4 vCPUs (AMD EPYC).", "ABINIT, r²SCAN relaxation, 2 runs (20 atoms): 11 min (24 k-points, 5 steps) and 12 min (72 k-points, 3 steps) on 16 vCPUs (AMD EPYC).", "ABINIT, r²SCAN single point with band energies (20 atoms, 36 k-points, bands at 91 k-points): 6.3 min on 16 vCPUs (AMD EPYC).", "Together these used 9.0 vCPU-hours."]}}